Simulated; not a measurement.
{"material": "amorphous Zr₀.₆Si₀.₄O₂ on monolayer WS₂", "family": "amorphous insulators on monolayer channels", "design": {"channel": "WS2", "host": "Zr", "guest": "Si", "share": 0.4, "nitrogen": 0}, "what": "one periodic stack of amorphous Zr₀.₆Si₀.₄O₂ and monolayer WS₂, with two interfaces", "formula": "W12Zr24H8O84S24Si16", "method": "A stack is periodic, with one perfect trigonal prismatic sheet of 12 formula units between the two faces of a film of the insulator. The film was melted and quenched alone by the learned potential PET-MAD, with every mass set to 25 u, and four hydrogens on each face, which extra anions balance (two H₂O in an oxide). Restraints kept it within 21 Å, the anions apart, and each hydrogen on an anion near its face. That potential, with D3's dispersion, laid the sheet on the film and set the stack's height. Then r²SCAN+rVV10 relaxed its atoms for up to about eight steps at Γ, and r²SCAN at one other k-point lined up the sheet and the film's middle by the potentials at their atoms. The insulator's edges are medians over 6 cells of the glass alone, which PET-MAD quenched and r²SCAN relaxed. They are from PBE0 with 1/ε∞ of exact exchange, in one snapshot of PET-MAD's zero-point and 300 K vibrations. The sheet is cut from the 2H crystal, as r²SCAN+rVV10 relaxes that. Its edges are the free sheet's in HSE06, each moved as spin–orbit coupling moves r²SCAN's. The code is our DFT code, but for the crystal, the spin–orbit shifts and the glass's ε∞, which are VASP's.", "check_against_measurements": {"summary": "This method failed its check, against 20 barriers for holes by photoemission on MoS₂ and WS₂ of one or more layers. A change of insulator was 1.31 eV off (root mean square), where 0.5 was allowed and predicting no change gives 1.28. The values were 1.0 eV off, and the worst, one each of TiO₂ and ZnO, 2.5 eV. Three changes of channel on silica were 0.95 eV off, against 0.57. Six conduction edges by internal photoemission were from 0.4 eV too low to 1.4 eV too high. These figures are from before hydrogen was tethered to the anions in the melt. The channel's gap, which the barrier for electrons subtracts, is unchecked, as are the density, the permittivity and the bonds.", "properties": {}}, "caveats": ["The barriers rest on the dipoles of the film's faces, which the potential and the assumed amount of hydrogen set, and the standard errors leave that out. The potential feels no long-range field, and nothing keeps a film unpolarised. So a stack's barriers are for the film's middle, between faces whose own can differ by 2 eV. An insulator that is grown on a sheet may meet it quite differently, and its screening of the sheet's gap isn't included.", "A stack has a gap if r²SCAN gives it over 0.3 eV at its one k-point. The others are averaged in, and the mean is unsound if they are the majority.", "By our own rule, a cell is partly crystallised if its cations' strongest Bragg peak is over half a perfect crystal's. Glassy ones have 0.15 to 0.4 of it, and some lie between.", "The hybrid's gaps of these glasses can miss those of real films by about 2 eV either way. Silica's is 9.9 eV against a measured 8.9 (Afanas'ev and Stesmans, 2000).", "The quick quench leaves defects in some films, such as molecules of water, or silicon with under four anions."], "against_photoemission": "This very pair wasn't compared. In the check's ZrO₂ on monolayer WS₂, the barrier for holes is 0.57 eV below one group's measured value. This design may miss by another amount.", "this_stack": {"electron_barrier_ev": 2.436, "hole_barrier_ev": 2.2, "r2scan_gap_at_one_k_point_ev": 2.453}, "mean_of_all_stacks": {"electron_barrier_ev": 1.64, "hole_barrier_ev": 2.997, "percent_with_a_gap": 100.0}, "partly_crystallised": false, "strongest_bragg_peak_of_the_cations": 0.276, "closest_pair_across_without_hydrogen": {"atoms": "S–O", "angstrom": 3.05}, "hydrogens_on_no_anion": 0, "oxygens_with_two_or_more_hydrogens": 1, "silicons_with_under_four_anions": 0, "quench_ps": 13.8, "structure_from_learned_potential": {"lattice_angstrom": [[10.97, 0.0, 0.0], [-5.485, 9.5, 0.0], [0.0, 0.0, 25.18]], "sites_fractional": [["W", 0.1611, 0.6657, 0.0559], ["S", 0.827, 0.3319, 0.9935], ["S", 0.8283, 0.3331, 0.1167], ["W", 0.3276, 0.0005, 0.0562], ["S", 0.9941, 0.6656, 0.9943], ["S", 0.9939, 0.6673, 0.1169], ["W", 0.1607, 0.1658, 0.0554], ["S", 0.8275, 0.8336, 0.9932], ["S", 0.8278, 0.8334, 0.1172], ["W", 0.3278, 0.4992, 0.0556], ["S", 0.9941, 0.1659, 0.9931], ["S", 0.9942, 0.1659, 0.1173], ["W", 0.4953, 0.8326, 0.0562], ["S", 0.1619, 0.5001, 0.9933], ["S", 0.1605, 0.499, 0.1173], ["W", 0.494, 0.3324, 0.0557], ["S", 0.1619, 0.9994, 0.9933], ["S", 0.1599, 0.9994, 0.1177], ["W", 0.6605, 0.6656, 0.0553], ["S", 0.3277, 0.3326, 0.9934], ["S", 0.327, 0.3327, 0.1177], ["W", 0.8277, 0.0003, 0.0553], ["S", 0.4939, 0.6663, 0.9936], ["S", 0.4945, 0.6658, 0.1178], ["W", 0.66, 0.1654, 0.0558], ["S", 0.3296, 0.8346, 0.9949], ["S", 0.3274, 0.8326, 0.1176], ["W", 0.8265, 0.4991, 0.0555], ["S", 0.4936, 0.1655, 0.9937], ["S", 0.4941, 0.1663, 0.1183], ["W", 0.9946, 0.8337, 0.0554], ["S", 0.6601, 0.4988, 0.9933], ["S", 0.6609, 0.4998, 0.1176], ["W", 0.9948, 0.3322, 0.0552], ["S", 0.6601, 0.9994, 0.9939], ["S", 0.6616, 0.9998, 0.118], ["Zr", 0.9765, 0.6785, 0.3896], ["O", 0.5008, 0.1816, 0.7721], ["O", 0.2461, 0.7388, 0.5294], ["Zr", 0.8394, 0.1185, 0.5217], ["O", 0.3085, 0.6514, 0.2271], ["O", 0.5729, 0.2003, 0.4371], ["O", 0.8454, 0.9548, 0.7718], ["O", 0.4265, 0.9314, 0.4142], ["Zr", 0.8819, 0.9038, 0.8462], ["Zr", 0.2738, 0.7595, 0.4525], ["O", 0.5708, 0.2639, 0.5434], ["Zr", 0.2166, 0.2328, 0.8275], ["O", 0.6503, 0.1425, 0.3559], ["O", 0.0031, 0.854, 0.7881], ["O", 0.7974, 0.306, 0.2402], ["Zr", 0.6786, 0.6559, 0.3374], ["O", 0.801, 0.28, 0.5078], ["Zr", 0.0346, 0.0056, 0.7321], ["O", 0.8022, 0.2937, 0.6298], ["O", 0.1072, 0.2213, 0.7502], ["O", 0.1279, 0.7825, 0.6144], ["Si", 0.829, 0.1654, 0.6463], ["Zr", 0.4496, 0.5502, 0.8107], ["Zr", 0.4001, 0.6121, 0.6491], ["O", 0.8689, 0.9136, 0.6726], ["O", 0.2343, 0.3556, 0.3997], ["O", 0.3593, 0.0414, 0.6134], ["Zr", 0.081, 0.743, 0.8262], ["O", 0.5347, 0.5166, 0.3767], ["Zr", 0.1582, 0.4851, 0.3754], ["Si", 0.352, 0.08, 0.8034], ["Zr", 0.3719, 0.8042, 0.7508], ["Si", 0.2159, 0.0487, 0.3426], ["O", 0.9426, 0.7653, 0.8821], ["O", 0.2904, 0.8792, 0.7001], ["O", 0.4907, 0.8071, 0.6837], ["O", 0.2885, 0.4621, 0.5096], ["O", 0.1412, 0.0587, 0.3965], ["Zr", 0.0434, 0.1741, 0.421], ["O", 0.1923, 0.1477, 0.2978], ["O", 0.1472, 0.8828, 0.3252], ["Si", 0.5054, 0.3129, 0.7388], ["O", 0.8261, 0.6006, 0.3113], ["O", 0.6443, 0.7212, 0.8265], ["O", 0.5764, 0.9022, 0.784], ["O", 0.6595, 0.4439, 0.7234], ["O", 0.1794, 0.655, 0.7799], ["O", 0.1153, 0.824, 0.4433], ["O", 0.1194, 0.9663, 0.6666], ["O", 0.3121, 0.9167, 0.8083], ["O", 0.4716, 0.3566, 0.4719], ["Si", 0.1481, 0.6634, 0.5809], ["Zr", 0.2296, 0.7858, 0.2729], ["Si", 0.2371, 0.923, 0.6487], ["Si", 0.1999, 0.3063, 0.533], ["O", 0.4401, 0.7365, 0.8632], ["O", 0.665, 0.9721, 0.2747], ["O", 0.8268, 0.49, 0.4154], ["O", 0.9403, 0.5384, 0.8078], ["O", 0.6397, 0.8319, 0.3639], ["O", 0.2299, 0.6146, 0.6208], ["Si", 0.6882, 0.545, 0.6707], ["O", 0.4998, 0.6717, 0.5792], ["O", 0.3455, 0.0759, 0.4945], ["O", 0.1718, 0.3928, 0.3027], ["O", 0.0346, 0.4145, 0.7292], ["O", 0.7801, 0.0611, 0.596], ["Zr", 0.4318, 0.2465, 0.6074], ["Si", 0.5603, 0.8282, 0.3061], ["Zr", 0.694, 0.8858, 0.7118], ["O", 0.831, 0.7637, 0.3965], ["O", 0.0409, 0.0863, 0.8615], ["O", 0.0599, 0.9378, 0.5558], ["Si", 0.629, 0.7443, 0.5389], ["Si", 0.1066, 0.3277, 0.7034], ["Zr", 0.787, 0.3955, 0.5709], ["O", 0.2316, 0.0904, 0.7681], ["O", 0.853, 0.6445, 0.6583], ["O", 0.3145, 0.4212, 0.8623], ["O", 0.9368, 0.9899, 0.4699], ["O", 0.5682, 0.6959, 0.28], ["Si", 0.4989, 0.0828, 0.3864], ["O", 0.0898, 0.6211, 0.329], ["O", 0.0592, 0.6388, 0.2291], ["O", 0.0348, 0.2511, 0.5441], ["O", 0.186, 0.7147, 0.8871], ["O", 0.7352, 0.0766, 0.6964], ["O", 0.8009, 0.0899, 0.4349], ["O", 0.9939, 0.2227, 0.6601], ["O", 0.7671, 0.753, 0.5658], ["O", 0.971, 0.1446, 0.3426], ["Si", 0.0955, 0.2239, 0.2947], ["O", 0.3049, 0.9523, 0.228], ["O", 0.0739, 0.3937, 0.8282], ["O", 0.3386, 0.6292, 0.4154], ["O", 0.8953, 0.3529, 0.3362], ["O", 0.2587, 0.4201, 0.6777], ["O", 0.3356, 0.1519, 0.857], ["Zr", 0.9225, 0.5069, 0.2789], ["Zr", 0.1366, 0.9907, 0.4855], ["O", 0.405, 0.8079, 0.3104], ["O", 0.381, 0.6179, 0.7545], ["Zr", 0.7393, 0.8698, 0.4364], ["O", 0.5983, 0.673, 0.4781], ["O", 0.3851, 0.1081, 0.3535], ["Si", 0.6, 0.8437, 0.8406], ["O", 0.4184, 0.259, 0.6846], ["O", 0.6052, 0.6344, 0.6803], ["Si", 0.0477, 0.4905, 0.785], ["O", 0.9791, 0.1832, 0.2476], ["O", 0.4296, 0.3752, 0.7782], ["O", 0.2865, 0.2824, 0.5805], ["O", 0.6352, 0.4371, 0.618], ["O", 0.0977, 0.6024, 0.4242], ["O", 0.7296, 0.9468, 0.8766], ["O", 0.1842, 0.1996, 0.4844], ["O", 0.0057, 0.3398, 0.4257], ["Zr", 0.8016, 0.2982, 0.4153], ["Zr", 0.8144, 0.1618, 0.2934], ["Zr", 0.9337, 0.825, 0.6146], ["O", 0.9841, 0.5524, 0.565], ["Zr", 0.4113, 0.4874, 0.444], ["O", 0.6742, 0.9017, 0.5131], ["Si", 0.4868, 0.2243, 0.4864], ["H", 0.7971, 0.2944, 0.2019], ["H", 0.3079, 0.0394, 0.2207], ["H", 0.2385, 0.5662, 0.2101], ["H", 0.38, 0.6342, 0.2426], ["H", 0.3565, 0.7441, 0.8736], ["H", 0.1951, 0.7474, 0.9231], ["H", 0.1002, 0.4338, 0.8632], ["H", 0.9273, 0.7266, 0.9175]]}, "structure_after_r2scan": {"lattice_angstrom": [[10.97, 0.0, 0.0], [-5.485, 9.5, 0.0], [0.0, 0.0, 25.18]], "sites_fractional": [["W", 0.1292, 0.6544, 0.0562], ["S", 0.7951, 0.3209, 0.9932], ["S", 0.7961, 0.3216, 0.1166], ["W", 0.2958, 0.989, 0.0567], ["S", 0.9627, 0.6548, 0.994], ["S", 0.9615, 0.655, 0.1177], ["W", 0.1288, 0.1549, 0.0557], ["S", 0.7963, 0.8223, 0.9933], ["S", 0.7958, 0.8223, 0.118], ["W", 0.296, 0.4884, 0.0558], ["S", 0.9627, 0.155, 0.9928], ["S", 0.9623, 0.1552, 0.1178], ["W", 0.4636, 0.8214, 0.0564], ["S", 0.1302, 0.4888, 0.9932], ["S", 0.1289, 0.4874, 0.1182], ["W", 0.4624, 0.3216, 0.0557], ["S", 0.1302, 0.9888, 0.9936], ["S", 0.1285, 0.9888, 0.1186], ["W", 0.6292, 0.6549, 0.0556], ["S", 0.2956, 0.3215, 0.9933], ["S", 0.2956, 0.3214, 0.1182], ["W", 0.7959, 0.9891, 0.0555], ["S", 0.4626, 0.6551, 0.9935], ["S", 0.4633, 0.6543, 0.1183], ["W", 0.6279, 0.1538, 0.0556], ["S", 0.2975, 0.8234, 0.9952], ["S", 0.2957, 0.8206, 0.1185], ["W", 0.7949, 0.4886, 0.0553], ["S", 0.4615, 0.1542, 0.9935], ["S", 0.463, 0.1558, 0.1185], ["W", 0.9628, 0.8224, 0.0559], ["S", 0.6284, 0.4881, 0.993], ["S", 0.6292, 0.4885, 0.118], ["W", 0.9634, 0.3215, 0.0552], ["S", 0.6282, 0.9879, 0.9935], ["S", 0.6299, 0.9888, 0.1185], ["Zr", 0.9872, 0.6809, 0.3899], ["O", 0.5087, 0.1779, 0.7715], ["O", 0.2593, 0.7455, 0.5311], ["Zr", 0.848, 0.119, 0.5222], ["O", 0.3002, 0.6264, 0.2347], ["O", 0.5815, 0.2014, 0.436], ["O", 0.8643, 0.9873, 0.7736], ["O", 0.4363, 0.9314, 0.4147], ["Zr", 0.8925, 0.9211, 0.8463], ["Zr", 0.2844, 0.7616, 0.4538], ["O", 0.5811, 0.2613, 0.5419], ["Zr", 0.2338, 0.2419, 0.828], ["O", 0.6584, 0.1406, 0.3554], ["O", 0.0039, 0.8623, 0.7864], ["O", 0.8032, 0.3059, 0.2405], ["Zr", 0.6882, 0.6587, 0.3374], ["O", 0.8131, 0.282, 0.506], ["Zr", 0.0447, 0.0177, 0.7321], ["O", 0.8383, 0.314, 0.6251], ["O", 0.1264, 0.2341, 0.7523], ["O", 0.1349, 0.7848, 0.6166], ["Si", 0.8512, 0.1809, 0.6449], ["Zr", 0.4653, 0.5573, 0.8026], ["Zr", 0.4147, 0.6174, 0.6518], ["O", 0.8698, 0.9135, 0.6761], ["O", 0.2442, 0.3569, 0.3998], ["O", 0.3623, 0.0432, 0.6091], ["Zr", 0.0797, 0.7457, 0.823], ["O", 0.5451, 0.5188, 0.3771], ["Zr", 0.1687, 0.487, 0.3748], ["Si", 0.3604, 0.0815, 0.8036], ["Zr", 0.3792, 0.8125, 0.7494], ["Si", 0.2221, 0.0443, 0.3442], ["O", 0.9481, 0.7761, 0.8802], ["O", 0.3096, 0.8976, 0.6988], ["O", 0.5114, 0.8195, 0.685], ["O", 0.2976, 0.4649, 0.509], ["O", 0.1474, 0.0571, 0.3978], ["Zr", 0.0538, 0.1774, 0.4216], ["O", 0.1979, 0.141, 0.2987], ["O", 0.1517, 0.8768, 0.3286], ["Si", 0.5174, 0.3094, 0.7372], ["O", 0.8365, 0.6045, 0.3136], ["O", 0.654, 0.7362, 0.8187], ["O", 0.5836, 0.9197, 0.7843], ["O", 0.6744, 0.4348, 0.7217], ["O", 0.1829, 0.6637, 0.7748], ["O", 0.1225, 0.8233, 0.4454], ["O", 0.1264, 0.9722, 0.6668], ["O", 0.3162, 0.9173, 0.8088], ["O", 0.4811, 0.3579, 0.4724], ["Si", 0.1603, 0.6693, 0.5824], ["Zr", 0.2334, 0.7824, 0.2734], ["Si", 0.2448, 0.9306, 0.6477], ["Si", 0.2099, 0.3096, 0.5333], ["O", 0.4445, 0.7389, 0.8586], ["O", 0.6764, 0.9725, 0.2744], ["O", 0.8388, 0.491, 0.4162], ["O", 0.9434, 0.5443, 0.8024], ["O", 0.6485, 0.8359, 0.3648], ["O", 0.2403, 0.6197, 0.6229], ["Si", 0.6955, 0.5354, 0.6696], ["O", 0.5073, 0.6787, 0.5799], ["O", 0.3525, 0.0765, 0.4931], ["O", 0.1805, 0.3899, 0.302], ["O", 0.0438, 0.4178, 0.7266], ["O", 0.794, 0.0654, 0.5981], ["Zr", 0.4431, 0.2493, 0.6053], ["Si", 0.5694, 0.8323, 0.3072], ["Zr", 0.7108, 0.9227, 0.7145], ["O", 0.8387, 0.7658, 0.3976], ["O", 0.0558, 0.0986, 0.8625], ["O", 0.0653, 0.9385, 0.5576], ["Si", 0.6365, 0.7468, 0.5399], ["Si", 0.1216, 0.3338, 0.704], ["Zr", 0.8024, 0.4031, 0.5667], ["O", 0.2397, 0.0931, 0.7691], ["O", 0.8592, 0.647, 0.6595], ["O", 0.3334, 0.4363, 0.8566], ["O", 0.9458, 0.9944, 0.4716], ["O", 0.5728, 0.6969, 0.2816], ["Si", 0.5078, 0.082, 0.3861], ["O", 0.0958, 0.6168, 0.3278], ["O", 0.0608, 0.6428, 0.2297], ["O", 0.0439, 0.2543, 0.544], ["O", 0.1751, 0.7034, 0.8838], ["O", 0.7524, 0.1097, 0.6965], ["O", 0.8119, 0.0927, 0.4354], ["O", 0.0103, 0.2192, 0.6619], ["O", 0.7738, 0.7541, 0.5671], ["O", 0.9808, 0.1459, 0.3434], ["Si", 0.1037, 0.2202, 0.2951], ["O", 0.3039, 0.9538, 0.2315], ["O", 0.0856, 0.41, 0.8264], ["O", 0.349, 0.631, 0.4151], ["O", 0.9028, 0.3522, 0.3355], ["O", 0.2718, 0.4225, 0.6773], ["O", 0.3499, 0.1584, 0.8569], ["Zr", 0.9253, 0.507, 0.2784], ["Zr", 0.1422, 0.9903, 0.4871], ["O", 0.4154, 0.8158, 0.31], ["O", 0.3864, 0.6244, 0.7495], ["Zr", 0.749, 0.8707, 0.4368], ["O", 0.6073, 0.6751, 0.4792], ["O", 0.3919, 0.106, 0.3542], ["Si", 0.605, 0.851, 0.8387], ["O", 0.4304, 0.2548, 0.6829], ["O", 0.5932, 0.602, 0.6777], ["Si", 0.0543, 0.4983, 0.7812], ["O", 0.9879, 0.1786, 0.2478], ["O", 0.4439, 0.377, 0.7753], ["O", 0.2972, 0.2885, 0.5811], ["O", 0.6517, 0.4326, 0.6158], ["O", 0.1109, 0.6066, 0.4228], ["O", 0.732, 0.9485, 0.8771], ["O", 0.194, 0.2013, 0.4852], ["O", 0.0166, 0.3435, 0.4247], ["Zr", 0.8112, 0.2984, 0.4148], ["Zr", 0.824, 0.1628, 0.2924], ["Zr", 0.9383, 0.827, 0.617], ["O", 0.9978, 0.5625, 0.5629], ["Zr", 0.4221, 0.49, 0.4439], ["O", 0.6836, 0.9046, 0.5138], ["Si", 0.4952, 0.2238, 0.4856], ["H", 0.7902, 0.2927, 0.2023], ["H", 0.2842, 0.0271, 0.2222], ["H", 0.2359, 0.5268, 0.2418], ["H", 0.3902, 0.6399, 0.248], ["H", 0.3594, 0.742, 0.8697], ["H", 0.1929, 0.743, 0.9191], ["H", 0.1142, 0.4558, 0.8605], ["H", 0.9347, 0.7373, 0.9156]]}, "definitions": "The barrier for holes is the channel's valence edge less the insulator's, and that for electrons is the insulator's conduction edge less the channel's. By our own rule, the glass's valence edge passes over one filled level for every 20 anions, which in oxides usually puts it 0.2 to 0.7 eV under the highest, and with nitrogen can put it further. Its conduction edge passes over up to as many empty levels that are spread over fewer than ten atoms.", "run_times": ["r²SCAN and HSE06 on the channel in our DFT code, 2 runs (3 to 12 atoms): 22 to 28 s each on 16 vCPUs (AMD EPYC, Intel Xeon).", "melt, quench and vibrations of the glass with PET-MAD, 6 runs (105 atoms): 1,181 to 1,304 s each on 4 vCPUs (Intel Xeon).", "r²SCAN relaxation of the glass in our DFT code, 6 runs (105 atoms): 92 to 478 s each on 16 vCPUs (AMD EPYC, Intel Xeon).", "levels of the glass in our DFT code, once with HSE06 and twice with dielectric-dependent PBE0, 6 runs (105 atoms): 206 to 408 s each on 16 vCPUs (AMD EPYC, Intel Xeon).", "melt and quench of the film with PET-MAD, 16 runs (132 atoms): 2,262 to 4,418 s each on 4 vCPUs (AMD EPYC).", "relaxation of the sheet on the film with PET-MAD and D3, 16 runs (168 atoms): 488 to 730 s each on 4 vCPUs (AMD EPYC).", "r²SCAN+rVV10 relaxation of the stack in our DFT code, 16 runs (168 atoms): 62 to 149 s each on 16 vCPUs (AMD EPYC)."]}